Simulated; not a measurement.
{"formula": "Y4Sb2PS", "space_group": "P2/m", "property": "plasma frequency and Fermi velocity", "method": {"name": "r²SCAN+rVV10", "program": "The DFT code and BoltzTraP2 26.3.1", "known_error": "In our tests on 28 metals, its plasma frequencies missed the measured ones by 13% in the median and were mostly too high, most of all in the magnets Fe and FeSn, at 1.7 and 2.6 times the measured."}, "notes": ["BoltzTraP2 interpolated the bands from 732 irreducible k-points. The sums over the Fermi surface are at 300 K, without spin–orbit coupling. The plasma frequency is Drude's, unscreened. All electrons are taken to have one mean free path λ, which isn't calculated. Correlations that make electrons heavier are left out."], "structure": {"cell": {"a": 7.187, "b": 4.148, "c": 7.249, "beta": 109.2}, "sites": [["Y", "2m", 0.2391, 0, 0.728], ["Y", "2n", 0.2527, 0.5, 0.2698], ["Sb", "1a", 0, 0, 0], ["Sb", "1e", 0.5, 0.5, 0], ["P", "1f", 0, 0.5, 0.5], ["S", "1g", 0.5, 0, 0.5]], "relaxed_in": "r²SCAN+rVV10", "starting_structure": "a calculated one from the Alexandria database"}, "values": {"plasma_frequency_eV": 3.64, "rms_fermi_velocity_1e5_m_per_s": 7.36, "resistivity_times_mean_free_path_1e-16_ohm_m2": 27.4, "lowest_plasma_frequency_eV": 3.51, "highest_plasma_frequency_eV": 3.73, "resistivity_times_mean_free_path_along_best_axis_1e-16_ohm_m2": 26.3, "resistivity_times_mean_free_path_along_worst_axis_1e-16_ohm_m2": 29.2}, "ground_state": {"method": "r²SCAN+rVV10", "program": "dft", "energy_above_hull_meV_per_atom": 56, "magnetic_order": "none"}, "notes_on_the_results": {"notes": ["The plasma frequency is 3.73 eV along b, 3.67 along a and 3.51 normal to the ab plane, with a root mean square of 3.64. On their own k-mesh, these sums have 0.24 states per eV and atom at the Fermi level.", "The resistivity times λ is 26.3 × 10⁻¹⁶ Ω m² along b, 26.9 at 8° from a and 29.2 at 8° from the normal to the ab plane, with a harmonic mean of 27.4."]}, "run_times": {"this_property": ["r²SCAN+rVV10 single point with band energies, 5 runs (8 atoms, 240 k-points): from 9 s (bands at 113 k-points) to 19 s (bands at 320 k-points) on 16 vCPUs (AMD EPYC), summing to 61 s.", "BoltzTraP2, band interpolation and Boltzmann transport, 3 runs (8 atoms, 3 bands): from 3 s (113 irreducible k-points) to 4 s (732 irreducible k-points) on 4 vCPUs (AMD EPYC), summing to 10 s.", "Together these used 17 vCPU-minutes."]}}